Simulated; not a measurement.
{"formula": "SiO2", "space_group": "C2/c", "property": "effective masses", "method": {"name": "r²SCAN without spin–orbit coupling or phonons, as the bare bands' conductivity masses, averaged over each edge's carriers at 300 K", "program": "The DFT code and BoltzTraP2 26.3.1", "known_error": "We have no test on bands as narrow as its holes', whose masses depend strongly on the functional, and whose real carriers often hop as small polarons, while in our tests the electrons' masses of 12 semiconductors were 8% off HSE06's."}, "notes": ["A carrier's mass is the harmonic mean over directions.", "The distance to the next band is the least at one k-point, among the states within 0.1 eV of the edge.", "Coordinates of k are in the reciprocal axes of the conventional cell.", "The remaining notes are on the crystal's structure and ground state.", "A crystal with this formula and space group has been made, but this one began from another, predicted structure, and needn't have the same arrangement of atoms.", "The gap in r²SCAN is typically 20 to 30% too narrow, by our tests."], "caution": "The crystal's structure or ground state is in some doubt; see the notes after the results.", "values": {"electron_mass_mₑ": 0.62, "electron_masses_by_direction_mₑ": {"at 4° from c": 0.6, "at 4° from the normal to the bc plane": 0.63, "along b": 0.64}, "electron_density_of_states_mass_mₑ": 0.62, "effective_density_of_conduction_states_at_300_K_per_cm3": 1.2e+19, "conduction_bottom_at": "Γ", "distance_to_the_next_conduction_band_eV": 2.89, "hole_mass_mₑ": 6.5, "hole_masses_by_direction_mₑ": {"at 14° from the normal to the bc plane": 3.6, "along b": 9.3, "at 14° from c": 13}, "hole_density_of_states_mass_mₑ": 14, "effective_density_of_valence_states_at_300_K_per_cm3": 1.3e+21, "valence_top_at": "zone-boundary point k = (0.5, 0.5, −0.5)", "distance_to_the_next_valence_band_eV": 0.0}, "measured": ["Measured on SiO2 (amorphous): electron mass 0.5 m_e (film, tunnelling effective mass, thermally grown thin oxide, Fowler-Nordheim tunnelling)."], "structure": {"cell": {"a": 10.801, "b": 8.565, "c": 5.103, "beta": 114.14}, "sites": [["Si", "8f", 0.1574, 0.1004, 0.866], ["O", "4c", 0.25, 0.25, 0], ["O", "4e", 0, 0.8485, 0.25], ["O", "8f", 0.19, 0.0354, 0.6045]], "relaxed_in": "r²SCAN", "starting_structure": "a calculated one from the Open Quantum Materials Database"}, "ground_state": {"method": "r²SCAN", "program": "dft", "energy_above_hull_meV_per_atom": 19, "magnetic_order": "none"}, "notes_on_the_results": {"notes": ["The remaining notes are on the crystal's structure and ground state.", "The crystal's relaxation moved far from the starting structure.", "The crystal lies 19 meV per atom above another structure of this formula, a measured one (COD 9005017) in space group P3_221."]}, "run_times": {"this_property": ["r²SCAN single point with band energies, 5 runs (12 atoms, 45 k-points): from 6 s (bands at 300 k-points) to 10 s (bands at 257 k-points) on 16 vCPUs (Intel Xeon), summing to 38 s.", "BoltzTraP2, band interpolation and Boltzmann transport (12 atoms, 5 bands, 595 irreducible k-points): 11 s on 4 vCPUs (Intel Xeon).", "Together these used 11 vCPU-minutes."]}}